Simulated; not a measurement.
{"property": "hyperfine couplings of a paramagnetic defect, as ESR and ENDOR would see them", "host": "bixbyite Y₂O₃", "formula": "Y2O3", "defect": "Ca on a site of Y next to N on a site of O", "symbol": "Ca_Y–N_O", "charge": 2, "spin_S": "1", "lies_on": "site 2 of Y's 2 kinds (6 O at a mean 2.28 Å in the crystal)", "method": "Every coupling is calculated by DFT, and not measured, in the plane-wave PAW program VASP 6.6.1 (a patched build), with the tensors as in Szász, Hornos, Marsman and Gali (Phys. Rev. B 88, 075202). Each is under its method's name: the screened hybrid HSE06; DD-PBE0, an unscreened hybrid with a share of 1/ε∞ = 0.267 of exact exchange (with ε∞ from r²SCAN in our DFT code); the meta-GGA r²SCAN; or the GGA PBEsol. With less exact exchange a trapped carrier tends to spread further. The cell has 160 sites, on r²SCAN's lattice from our DFT code, with the Γ point alone, a cutoff of 400 eV and the PAW files Ca_sv_GW, N, O and Y_sv. The starting structure and the spin came from an earlier search over sites, shapes and spins, in r²SCAN and HSE06 in our DFT code. HSE06 relaxed it at that spin, aiming at forces under 0.05 eV/Å. Each method was then made self-consistent at that one structure and spin, from HSE06's orbitals. The contact term includes VASP's perturbative term for the core's polarisation at N and O, which VASP finds with a GGA's potential in every method. It leaves out the frozen core's polarisation at Ca and Y. The calculation is scalar-relativistic, with no spin–orbit coupling, and so has no g shift and no orbital term. It has no vibrations either. Nuclear spins, moments and abundances are from EasySpin's table, after Stone (IAEA INDC(NDS)-0658 and 0650).", "lab_check": "For nuclei other than transition-metal guests' own, the method passed its check against 73 measured couplings of 45 centres: HSE06's median error in a coupling's size was 7%, with 65 within 30%. DD-PBE0's was 7%, r²SCAN's 10% and PBEsol's 19%. HSE06's median error in 16 measured quadrupole couplings' sizes was 8%, and 58 of 71 centres had the point group of their source's model. Signs weren't checked, and many of the measured values were read from abstracts or from others' tables. Another 8 measured centres have no finished calculation.", "known_error": "In tests in HSE06 on a few centres, the largest coupling of the atom with the most spin changed by up to 7% in a cell twice as large (5 centres, in SiC, AlN, Si₃N₄ and HfO₂), by up to 3% with a higher cutoff and finer grids (9 centres), and by under 1% when relaxed further (10). In the first two of those tests, weaker couplings changed by up to 11% and 6%. All of those were at the Γ point. For five more centres in smaller cells of InGaZnO₄, In₂O₃ and ZnO, three of them at a mean-value point, the higher cutoff and finer grids changed none by over 4%. In narrower gaps the spin reaches further, and the errors are larger: for Se⁺ in Si, in PBEsol, 512 sites on a mesh changed the nearest Si's coupling by about 20%, and a weaker one by over a factor of two. Each PAW file was tested on a few small radicals or free ions, against all-electron X2C in PySCF in the same functional, with the coupling's operator by our own code. Each isotope below has VASP's error in a for the worst test with s-like spin, and for the worst with pure p or d spin, whose a comes from polarisation alone, where there was such a test. Those errors are percentages of the all-electron HSE06 value, and a positive one lies on the side away from zero. With p or d spin, much of r²SCAN's and PBEsol's difference from HSE06 in a is this error in the core's treatment, so b and the atoms' spins compare the functionals more fairly. The field gradients weren't tested in that way. Quadrupole couplings of B, Zn, Ga, Ge and In may be somewhat off. Searching 61 defects again, with three times the random moves, found a lower state at 7 of their 183 stable charges (4%).", "definitions": "Couplings are for H = S·A·I, with the state's whole spin S, and include the sign of the isotope's magnetic moment. The isotropic part a is the contact term. The axial part b is half of the dipolar principal value of largest size, so an axial tensor has a + 2b along its axis and a − b across it. At g = 2, 28.0 MHz splits a line by 1 mT. Vzz is the electric field gradient's principal value of largest size, and η is |Vxx − Vyy|/|Vzz|. In the methods other than HSE06, b and Vzz are from the principal values whose axes lie nearest to HSE06's. An atom's spin is the net spin, in electrons, of all the space that is nearer to it than to any other atom, so a vacancy's is shared among its neighbours. The parts by angular momentum are those within its PAW sphere, which misses much of a diffuse orbital and can take in some of a neighbour's. Places are in Å from the defect's middle. They and the axes are in the Cartesian frame of the primitive cell below. A small v is a vacancy.", "structure_in_HSE06": {"in_words": "One N lies between the sites, with 1 O at 1.26 Å, 1 Ca at 2.45 Å and 2 Y at 2.67 to 2.70 Å. One Ca lies 0.40 Å from a 6-fold site of Y, with 5 O at 2.22 to 2.39 Å and 1 N at 2.45 Å. A 4-fold site of O is empty, 1.10 Å from the N and 2.55 Å from the Ca. Those two atoms are 2.45 Å apart. Of the host's other atoms, these have drawn apart: Y–O from 2.33 to 3.35 Å.", "atoms_as_element_x_y_z_spin": ["N 0.92 0.11 -0.12 1.32", "Ca -1.47 0.47 -0.52 0.02", "O 0.81 0.95 -1.05 0.54", "O -2.31 2.03 -1.85 0.00", "O -2.30 -1.10 0.81 0.00", "O -1.97 -0.96 -2.21 0.00", "O -1.97 1.88 1.18 0.00", "Y 2.06 0.54 2.26 0.01", "Y 2.07 -2.33 -0.26 0.01", "Y -0.83 -1.93 2.23 0.00", "O 0.48 -3.30 1.04 0.00", "O 0.87 -1.02 3.40 0.00", "O 3.34 -0.93 1.07 0.02", "O 3.02 -1.05 -1.83 0.01", "O 3.02 1.98 0.79 0.01"]}, "spin_on_all_atoms_by_element": {"HSE06": {"Ca": 0.02, "N": 1.32, "O": 0.62, "Y": 0.04}, "DD-PBE0": {"Ca": 0.02, "N": 1.32, "O": 0.62, "Y": 0.04}, "r²SCAN": {"Ca": 0.02, "N": 1.29, "O": 0.65, "Y": 0.04}, "PBEsol": {"Ca": 0.03, "N": 1.22, "O": 0.69, "Y": 0.06}}, "isotopes": {"¹⁴N": {"I": "1", "γ/2π_MHz/T": 3.078, "Q_barn": 0.02044, "natural_abundance_percent": 99.632, "tests_on_radicals": {"with s-like spin": {"all_electron_a_in_HSE06_MHz": 127, "VASP's_error_percent": {"HSE06": 2, "r²SCAN": 13, "PBEsol": 5}}, "with pure p spin": {"all_electron_a_in_HSE06_MHz": 26.2, "VASP's_error_percent": {"HSE06": 6, "r²SCAN": 67, "PBEsol": 22}}, "VASP's_error_in_b_in_HSE06_percent": 3}}, "⁴³Ca": {"I": "7/2", "γ/2π_MHz/T": -2.869, "Q_barn": -0.0408, "natural_abundance_percent": 0.135, "tests_on_radicals": {"with s-like spin": {"all_electron_a_in_HSE06_MHz": -299, "VASP's_error_percent": {"HSE06": 2, "r²SCAN": 3, "PBEsol": 3}}, "VASP's_error_in_b_in_HSE06_percent": -3}}, "¹⁷O": {"I": "5/2", "γ/2π_MHz/T": -5.774, "Q_barn": -0.0256, "natural_abundance_percent": 0.038, "tests_on_radicals": {"with s-like spin": {"all_electron_a_in_HSE06_MHz": -275, "VASP's_error_percent": {"HSE06": 3, "r²SCAN": 15, "PBEsol": 6}}, "with pure p spin": {"all_electron_a_in_HSE06_MHz": -58.8, "VASP's_error_percent": {"HSE06": 5, "r²SCAN": 69, "PBEsol": 19}}, "VASP's_error_in_b_in_HSE06_percent": 2}}, "⁸⁹Y": {"I": "1/2", "γ/2π_MHz/T": -2.095, "natural_abundance_percent": 100.0, "tests_on_radicals": {"with pure d spin": "none", "with s-like spin": {"all_electron_a_in_HSE06_MHz": -782, "VASP's_error_percent": {"HSE06": 3, "r²SCAN": 4, "PBEsol": 3}}, "VASP's_error_in_b_in_HSE06_percent": 8}}}, "about_the_shells": "No symmetry was imposed on the runs. The approximate point group has those of the crystal's operations that keep the nearby atoms within 0.07 Å (0.2 Å in a flexible network, if its bonds match), and the main spins and their couplings within 15%, in HSE06 or on a mesh if one was run. Spins and tensors are averaged over it, since the supercell and its k-point often have less symmetry than the defect. Where they split like nuclei by more than that, the group found is too low. A shell is the nuclei of one element that lie about as far from the defect's middle and whose principal values match within about 5% of the largest, by symmetry or by chance. Its values are their mean, and its place, neighbours and axis are those of one of them. Only the defect's own atoms, those with the most spin and the most strongly coupled are given, and none that lies nearly as close to the defect's image in the next cell. The values are for one frozen structure, whose spin can be gathered on fewer atoms than ESR finds. A real centre that hops or tunnels between like distortions shows their average, and one on another of the host's sites may differ.", "approximate_point_group": "C1", "shells": [{"nucleus": "¹⁴N", "count": 1, "role": "the defect's own and the one with the most spin in HSE06", "place_Å": "0.92 0.11 -0.12", "neighbours": "1 O at 1.26 Å, 1 Ca at 2.45 Å and 2 Y at 2.67 to 2.70 Å", "spin_on_each_atom": {"HSE06": 1.318, "DD-PBE0": 1.323, "r²SCAN": 1.291, "PBEsol": 1.224}, "spin_in_its_sphere_in_HSE06": {"s": 0.03, "p": 0.865}, "isotropic_a_MHz": {"HSE06": 19.6, "DD-PBE0": 20.1, "r²SCAN": 36.3, "PBEsol": 11.4}, "core's_part_of_a_in_HSE06_MHz": -35.1, "axial_b_MHz": {"HSE06": -18.4, "DD-PBE0": -18.5, "r²SCAN": -18.3, "PBEsol": -16.4}, "principal_values_in_HSE06_MHz": [38.1, 37.8, -17.2], "axis_of_b_in_HSE06": "0.06 -0.67 0.74", "quadrupole_coupling_eQVzz/h_MHz": {"HSE06": 2.0, "DD-PBE0": 1.98, "r²SCAN": 2.25, "PBEsol": 2.19}, "η_in_HSE06": 0.12}, {"nucleus": "⁴³Ca", "count": 1, "role": "the defect's own", "place_Å": "-1.47 0.47 -0.52", "from_the_nearest_atom_with_the_most_spin_Å": 2.45, "neighbours": "5 O at 2.22 to 2.39 Å and 1 N at 2.45 Å", "spin_on_each_atom": {"HSE06": 0.021, "DD-PBE0": 0.021, "r²SCAN": 0.022, "PBEsol": 0.029}, "spin_in_its_sphere_in_HSE06": {"s": -0.002, "p": 0.002, "d": 0.01}, "isotropic_a_MHz": {"HSE06": 2.08, "DD-PBE0": 2.13, "r²SCAN": 1.86, "PBEsol": 1.28}, "axial_b_MHz": {"HSE06": -0.79, "DD-PBE0": -0.79, "r²SCAN": -0.81, "PBEsol": -0.82}, "principal_values_in_HSE06_MHz": [2.98, 2.75, 0.51], "axis_of_b_in_HSE06": "0.47 -0.59 0.65", "quadrupole_coupling_eQVzz/h_MHz": {"HSE06": -6.15, "DD-PBE0": -6.17, "r²SCAN": -6.01, "PBEsol": -5.88}, "η_in_HSE06": 0.07}, {"nucleus": "¹⁷O", "count": 1, "place_Å": "0.81 0.95 -1.05", "from_the_nearest_atom_with_the_most_spin_Å": 1.26, "neighbours": "1 N at 1.26 Å, 1 Ca at 2.39 Å and 2 Y at 2.62 to 2.63 Å", "spin_on_each_atom": {"HSE06": 0.539, "DD-PBE0": 0.537, "r²SCAN": 0.537, "PBEsol": 0.546}, "spin_in_its_sphere_in_HSE06": {"s": 0.008, "p": 0.423}, "isotropic_a_MHz": {"HSE06": -24.2, "DD-PBE0": -25.0, "r²SCAN": -36.8, "PBEsol": -7.84}, "core's_part_of_a_in_HSE06_MHz": 39.5, "axial_b_MHz": {"HSE06": 24.5, "DD-PBE0": 24.5, "r²SCAN": 24.3, "PBEsol": 23.4}, "principal_values_in_HSE06_MHz": [-50.4, -47.0, 24.7], "axis_of_b_in_HSE06": "0.10 -0.67 0.74", "quadrupole_coupling_eQVzz/h_MHz": {"HSE06": -7.93, "DD-PBE0": -7.98, "r²SCAN": -7.93, "PBEsol": -7.33}, "η_in_HSE06": 0.07}, {"nucleus": "¹⁷O", "count": 1, "place_Å": "3.34 -0.93 1.07", "from_the_nearest_atom_with_the_most_spin_Å": 2.89, "neighbours": "4 Y at 2.28 to 2.31 Å", "spin_on_each_atom": {"HSE06": 0.024, "DD-PBE0": 0.023, "r²SCAN": 0.029, "PBEsol": 0.035}, "spin_in_its_sphere_in_HSE06": {"s": 0.001, "p": 0.021}, "isotropic_a_MHz": {"HSE06": -2.6, "DD-PBE0": -2.59, "r²SCAN": -3.31, "PBEsol": -2.09}, "core's_part_of_a_in_HSE06_MHz": 1.7, "axial_b_MHz": {"HSE06": -2.27, "DD-PBE0": -2.23, "r²SCAN": -2.71, "PBEsol": -2.94}, "principal_values_in_HSE06_MHz": [-7.14, -0.34, -0.3], "axis_of_b_in_HSE06": "0.78 -0.40 0.48", "quadrupole_coupling_eQVzz/h_MHz": {"HSE06": 0.93, "DD-PBE0": 0.93, "r²SCAN": 1.04, "PBEsol": 1.01}, "η_in_HSE06": 0.8}, {"nucleus": "⁸⁹Y", "count": 1, "place_Å": "2.06 0.54 2.26", "from_the_nearest_atom_with_the_most_spin_Å": 2.67, "neighbours": "5 O at 2.13 to 2.28 Å and 1 N at 2.67 Å", "spin_on_each_atom": {"HSE06": 0.013, "DD-PBE0": 0.013, "r²SCAN": 0.013, "PBEsol": 0.016}, "spin_in_its_sphere_in_HSE06": {"s": 0.001, "p": 0.009, "d": 0.005, "f": 0.003}, "isotropic_a_MHz": {"HSE06": -3.03, "DD-PBE0": -3.07, "r²SCAN": -2.98, "PBEsol": -3.03}, "axial_b_MHz": {"HSE06": -1.14, "DD-PBE0": -1.14, "r²SCAN": -1.23, "PBEsol": -1.25}, "principal_values_in_HSE06_MHz": [-5.32, -1.92, -1.85], "axis_of_b_in_HSE06": "0.54 0.15 0.83"}, {"nucleus": "⁸⁹Y", "count": 1, "place_Å": "2.07 -2.33 -0.26", "from_the_nearest_atom_with_the_most_spin_Å": 2.7, "neighbours": "5 O at 2.16 to 2.31 Å and 1 N at 2.70 Å", "spin_on_each_atom": {"HSE06": 0.012, "DD-PBE0": 0.012, "r²SCAN": 0.012, "PBEsol": 0.016}, "spin_in_its_sphere_in_HSE06": {"s": 0.001, "p": 0.008, "d": 0.005, "f": 0.002}, "isotropic_a_MHz": {"HSE06": -2.67, "DD-PBE0": -2.69, "r²SCAN": -2.7, "PBEsol": -2.91}, "axial_b_MHz": {"HSE06": -1.04, "DD-PBE0": -1.03, "r²SCAN": -1.12, "PBEsol": -1.12}, "principal_values_in_HSE06_MHz": [-4.74, -1.65, -1.62], "axis_of_b_in_HSE06": "-0.54 0.83 -0.12"}, {"nucleus": "⁸⁹Y", "count": 1, "place_Å": "2.05 0.39 -3.29", "from_the_nearest_atom_with_the_most_spin_Å": 3.37, "neighbours": "6 O at 2.13 to 2.62 Å", "spin_on_each_atom": {"HSE06": 0.006, "DD-PBE0": 0.006, "r²SCAN": 0.006, "PBEsol": 0.008}, "spin_in_its_sphere_in_HSE06": {"s": 0.001, "p": 0.005, "d": 0.003, "f": 0.001}, "isotropic_a_MHz": {"HSE06": -2.61, "DD-PBE0": -2.6, "r²SCAN": -3.1, "PBEsol": -3.13}, "axial_b_MHz": {"HSE06": -0.56, "DD-PBE0": -0.55, "r²SCAN": -0.63, "PBEsol": -0.67}, "principal_values_in_HSE06_MHz": [-3.73, -2.05, -2.04], "axis_of_b_in_HSE06": "-0.51 0.17 0.84"}, {"nucleus": "⁸⁹Y", "count": 1, "place_Å": "2.07 3.25 -0.78", "from_the_nearest_atom_with_the_most_spin_Å": 3.4, "neighbours": "6 O at 2.16 to 2.63 Å", "spin_on_each_atom": {"HSE06": 0.006, "DD-PBE0": 0.006, "r²SCAN": 0.006, "PBEsol": 0.008}, "spin_in_its_sphere_in_HSE06": {"s": 0.001, "p": 0.005, "d": 0.003, "f": 0.001}, "isotropic_a_MHz": {"HSE06": -2.35, "DD-PBE0": -2.35, "r²SCAN": -2.78, "PBEsol": -2.78}, "axial_b_MHz": {"HSE06": -0.58, "DD-PBE0": -0.57, "r²SCAN": -0.66, "PBEsol": -0.71}, "principal_values_in_HSE06_MHz": [-3.51, -1.78, -1.77], "axis_of_b_in_HSE06": "0.52 0.85 -0.07"}], "zero_field_splitting": {"about": "It's for H = D(Sz² − S(S+1)/3) + E(Sx² − Sy²), and has only the electrons' magnetic dipole interaction, in one spin-polarised determinant. That leaves out spin–orbit coupling, which matters beside heavier atoms, or where two spins share one atom or a diatomic. It isn't corrected for spin contamination, which can change it by tens of per cent. A D or an E under about 150 MHz can be wholly the supercell's, and where E is near D/3, D's sign means little. Unless symmetry makes it zero, a small E beside a large D is rough, and is given only as a bound. It missed its check against 8 measured centres in diamond, SiC and h-BN: HSE06's median error in D's size was 42%, with 6 too large, and PBEsol's was 23%.", "D_MHz": {"HSE06": 37546, "DD-PBE0": 37918, "r²SCAN": 37698, "PBEsol": 30815}, "size_of_E_MHz": {"HSE06": "under 530", "DD-PBE0": "under 540", "r²SCAN": "under 530", "PBEsol": "under 450"}, "axis_in_HSE06": "0.07 -0.67 0.74"}, "agreement_between_methods": {"about": "Each is against HSE06. The overlap is 1 − Σ|s − s′|/Σ(|s| + |s′|) over all atoms, and is 1 where their spins are the same. The counts and the mean are over the shells above that have a principal value of 5 MHz or more in HSE06, and the mean is of the changes' sizes, in the principal value whose axis lies nearest to that of HSE06's largest. DD-PBE0 has nearly HSE06's share of exact exchange in this host, so their agreement is little test.", "DD-PBE0": {"overlap_of_the_atoms'_spins": 1.0, "shells_with_the_same_sign_of_a": "4 of 4", "same_strongest_shell": true, "mean_change_in_the_largest_principal_value_percent": 1}, "r²SCAN": {"overlap_of_the_atoms'_spins": 0.99, "shells_with_the_same_sign_of_a": "4 of 4", "same_strongest_shell": true, "mean_change_in_the_largest_principal_value_percent": 23}, "PBEsol": {"overlap_of_the_atoms'_spins": 0.95, "shells_with_the_same_sign_of_a": "4 of 4", "same_strongest_shell": true, "mean_change_in_the_largest_principal_value_percent": 19}}, "host_crystal": {"space_group": "Ia-3", "primitive_cell_Å": ["5.3045 5.3045 5.3045", "5.3045 -5.3045 -5.3045", "-5.3045 5.3045 -5.3045"], "supercell_matrix": [[-1, 1, 0], [0, -1, 1], [1, 2, 1]], "nearest_image_Å": 15}, "run_times": ["a rough start in PBEsol or PBEsol+U, an HSE06 relaxation, and the couplings in HSE06 and then in the three other methods, in VASP (160 atoms): 11,278 s on 32 vCPUs (AMD EPYC)."]}